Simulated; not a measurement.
{"formula": "Sr2NiTeO6", "space_group": "Fm-3m", "property": "magnetic ordering temperature, exchange couplings and magnons", "method": {"name": "r²SCAN linear response, with a classical Monte Carlo", "program": "The DFT code and UppASD 6.0.2", "known_error": "On insulators it came within a fifth of the measured ordering temperature for 10 of 16 in our first test, but within a quarter for only 3 of 11 in a second, where it gave 0.5 to 5 times the measured one."}, "notes": ["The spins are turned slightly, with all the electrons free to relax, and the energy is mapped on E = −Σ J e·e over pairs of unit vectors, so a positive J favours parallel spins.", "The magnons are from linear spin-wave theory without anisotropy.", "The response is on a k-mesh of 72 points, with 212 empty bands and a smearing of 0.05 eV.", "The response leaves out the U with which the crystal was relaxed.", "The Curie–Weiss temperature is much rougher than an ordering temperature, and can have the wrong sign where couplings compete.", "A coupling's neighbours are the number of such pairs that an atom of its first site has, on average.", "With the same couplings, quantum spins S would have mean-field and Curie–Weiss temperatures (S + 1)/S times as large as these classical ones.", "For Cr, Mn, Fe and Ni, r²SCAN's couplings are about 1.1 to 1.7 times too strong (judging by Alaei et al., arXiv:2504.15764). Classical spins order too low, which partly hides that in the temperature.", "The values leave out spin–orbit coupling.", "The remaining notes are on the crystal's structure and ground state.", "In our tests on oxides of divalent Mn or Ni, the gap in r²SCAN with a U was mostly too narrow, by up to 1.8 eV.", "r²SCAN+U can choose the wrong magnetic order, or give one to a crystal that really has none."], "caution": "Some of these results are doubtful; see the notes after them.", "values": {"neel_temperature_K": 45, "mean_field_temperature_K": 103, "curie_weiss_temperature_K": -260, "model_keeps_the_order": true, "magnon_bandwidth_meV": 51, "fastest_magnon_speed_km_per_s": 30, "slowest_magnon_speed_km_per_s": 8.7, "mean_spins_with_what_they_induce_μB": {"Ni": 1.95}, "chief_couplings": [{"pair": "Ni–Ni", "distance_Å": 5.6, "neighbours": 12, "spins": "67% opposed", "J_meV": -5.88}, {"pair": "Ni–Ni", "distance_Å": 7.92, "neighbours": 2, "spins": "parallel", "J_meV": 0.7}, {"pair": "Ni–Ni", "distance_Å": 7.92, "neighbours": 4, "spins": "parallel", "J_meV": 0.49}]}, "measured": ["Measured on Sr2NiTeO6 (phase not stated): Curie-Weiss temperature -210 K (nanostructure, nanocrystalline sample, magnetic susceptibility).", "Measured on Sr2NiTeO6 (monoclinic double perovskite, C2/m): Néel temperature 35 K (powder)."], "structure": {"cell": {"a": 7.917}, "sites": [["Sr", "8c", 0.25, 0.25, 0.25], ["Ni", "4a", 0, 0, 0], ["Te", "4b", 0.5, 0.5, 0.5], ["O", "24e", 0.2583, 0, 0]], "relaxed_in": "r²SCAN+U (U = 2.4 eV on Ni)", "starting_structure": "a calculated one from the Materials Project"}, "ground_state": {"method": "r²SCAN+U", "program": "dft", "energy_above_hull_meV_per_atom": 10, "magnetic_order": "antiferromagnetic"}, "notes_on_the_results": {"notes": ["In this calculation it is an insulator.", "All of one atom's couplings add up to: Ni +24.7 meV. In such a sum each counts as positive where it favours this order. The model fades them out between 7 and 14 Å, and each sum is of the faded ones, though the chief couplings are given whole. Pairs that the crystal's symmetry relates have different couplings in this order, which no Heisenberg model on a rigid lattice would give. The couplings are therefore averaged, and then add up to: Ni +26.7 meV. In the model, parallel spins lie 47 meV per spin above this order, with the structure held.", "In the model this order is stable against every small turn, so no spiral, canting or other order lies lower. That is for the averaged couplings. With those that were calculated, a small turn lowers this order's energy.", "Couplings that oppose this order cancel 47% of those that favour it. The Monte Carlo's figure is sensitive to errors in that share.", "In our tests this response put near neighbours' couplings up to about 4 meV too far in favour of the order that it started from. With couplings as weak as these, that can decide whether the order is stable, and raise its temperature and its magnons' energies and speeds.", "The remaining notes are on the crystal's structure and ground state.", "The crystal lies 10 meV per atom above another structure of this formula, one from the Materials Project in space group C2/m."]}, "run_times": {"this_property": ["r²SCAN single point (20 atoms, 64 k-points, spin-polarised, light settings): 12 s on 4 vCPUs (AMD EPYC).", "r²SCAN single point with exchange couplings (20 atoms, 72 k-points, spin-polarised): 99 s on 16 vCPUs (AMD EPYC).", "UppASD, classical Heisenberg Monte Carlo temperature scan with the model's ground state and spin waves (2 spins and 86 couplings per cell, supercells of some thousands of spins): 35 s on 16 vCPUs (AMD EPYC).", "Together these used 37 vCPU-minutes."]}}